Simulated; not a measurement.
{"formula": "SrIr2Sb2", "space_group": "P2_1/m", "property": "Bader charges", "method": {"name": "r²SCAN, with Bader's analysis of the density", "program": "our DFT code", "known_error": "In our tests on over 100 crystals, our DFT code's and VASP's mean charges of an element differed by 0.01 e in the median, and by about 0.3 e at most, in perchlorates, where our DFT code's match a calculation with all the electrons."}, "notes": ["Sites are numbered by element in the order of the structure's list, and are given only where an element's atoms differ by 0.05 e or more.", "A Bader charge is not an oxidation state: in a salt it's usually smaller, and in an alloy it also counts how the atoms share the space.", "Our own script averages the atoms' charges, and gives any maximum of the density on a bond between two like atoms of a non-metal or metalloid to those atoms.", "Electrons between the atoms, as in an electride, count as an atom's unless the density has a maximum there.", "The values leave out spin–orbit coupling."], "values": {"mean_charges_e": {"Sr": 1.43, "Ir": -1.07, "Sb": 0.36}, "charges_of_unlike_sites_e": {"Ir1": -1.24, "Ir2": -0.9}, "mean_basin_volumes_Å3": {"Sr": 18.3, "Ir": 24.8, "Sb": 21.8}}, "structure": {"cell": {"a": 4.7, "b": 4.602, "c": 10.313, "beta": 92.07}, "sites": [["Sr", "2e", 0.2399, 0.25, 0.2492], ["Ir", "2e", 0.2621, 0.25, 0.6218], ["Ir", "2e", 0.8101, 0.25, 0.0043], ["Sb", "2e", 0.2929, 0.25, 0.8775], ["Sb", "2e", 0.7525, 0.25, 0.5026]], "relaxed_in": "r²SCAN", "starting_structure": "a calculated one from the Open Quantum Materials Database"}, "ground_state": {"method": "r²SCAN", "program": "our DFT code", "energy_above_hull_meV_per_atom": 26, "magnetic_order": "none"}, "run_times": {"this_property": ["Our DFT code, r²SCAN single point with Bader charges (10 atoms, 432 k-points): 17 s on 16 vCPUs (AMD EPYC)."]}}